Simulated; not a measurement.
{"formula": "La2CuGa10", "space_group": "I4/mmm", "property": "relaxed structure and formation energy", "method": {"name": "r²SCAN", "program": "dft", "known_error": "On alloys and other crystals with few anions or none in our tests, it missed measured formation enthalpies by 0.05 eV per atom and volumes by 1.5% on average. Its competing phases and elements may have used any of our builds. Put on one zero, their energies agreed within 0.13 meV per atom in nine of ten, but about one magnetic run in fifty ended in another state."}, "notes": ["A learned potential took the relaxation's first steps, and DFT finished it. No distortion of lower symmetry was looked for, except any that an order of spins or orbitals brings, so the crystal may be unstable against one.", "The hull is built from a list of measured and predicted phases of these elements, in the same method. Most of those were relaxed by a learned potential and then loosely by DFT, which in a few left the potential's cell as it was.", "In our tests the cohesive energies of 22 transition metals missed by 0.4 eV per atom on average, and a compound carries its elements' errors in proportion.", "The states at the Fermi level are averaged over about 0.1 eV.", "A label such as Ga1 counts that element's sites, in the structure's order.", "The formation energy is relative to double hcp La, fcc Cu and α-Ga.", "Our list of phases has no other structure of this formula, so none was compared."], "values": {"formation_energy_eV_per_atom": -0.487, "energy_above_hull_meV_per_atom": 0, "cohesive_energy_eV_per_atom": 3.58, "band_gap_eV": 0.0, "states_at_fermi_level_per_eV_per_atom": 0.22, "unenhanced_sommerfeld_coefficient_mJ_per_K2_per_mol_of_atoms": 0.51, "density_g_per_cm3": 6.88, "volume_Å3_per_atom": 19.29, "magnetic_order": "none", "dimensions_of_bonding": 3, "is_polar": false, "nearest_neighbours_Å": {"Ga–Ga": 2.45, "Cu–Ga": 2.55, "La–Ga": 3.3}, "neighbours": {"La": "16 Ga at 3.30 to 3.48 Å", "Cu": "8 Ga at 2.55 Å [cube]", "Ga1": "8 Ga (4 at 2.59 and 4 at 3.13 Å) and 4 La at 3.48 Å [distorted cuboctahedron]", "Ga2": "5 Ga (1 at 2.45 and 4 at 2.59 Å) and 4 La at 3.40 Å", "Ga3": "5 Ga (1 at 2.45 and 4 at 2.58 Å) and 4 La at 3.32 Å", "Ga4": "7 Ga (1 at 2.54, 2 at 2.58 and 4 at 3.13 Å), 2 Cu at 2.55 Å and 2 La at 3.30 Å"}, "shortest_distances_of_other_pairs_Å": {"La–Cu": 3.72}, "lowest_mixture_of_other_formulas": [{"formula": "LaCuGa6", "space_group": "P4/mmm", "share_of_atoms": 0.615, "formation_energy_eV_per_atom": -0.433, "structure_is_from": "Alexandria"}, {"formula": "LaGa3", "space_group": "C2/m", "share_of_atoms": 0.205, "formation_energy_eV_per_atom": -0.682, "structure_is_by_analogy": true}, {"formula": "LaGa6", "space_group": "C2/m", "share_of_atoms": 0.179, "formation_energy_eV_per_atom": -0.419, "structure_is_from": "our own calculations"}], "energy_above_that_mixture_meV_per_atom": -6}, "structure": {"cell": {"a": 4.426, "c": 25.599}, "sites": [["La", "4e", 0, 0, 0.1452], ["Cu", "2a", 0, 0, 0], ["Ga", "4d", 0, 0.5, 0.25], ["Ga", "4e", 0, 0, 0.3027], ["Ga", "4e", 0, 0, 0.3982], ["Ga", "8g", 0, 0.5, 0.0496]], "relaxed_in": "r²SCAN", "before_relaxation": {"source": "a guess, made by putting other elements into another crystal's structure, and relaxing or resizing it with learned potentials", "space_group": "I4/mmm", "cell": {"a": 4.403, "c": 25.687}, "sites": [["La", "4e", 0, 0, 0.1448], ["Cu", "2a", 0, 0, 0], ["Ga", "4d", 0, 0.5, 0.25], ["Ga", "4e", 0, 0, 0.3028], ["Ga", "4e", 0, 0, 0.3975], ["Ga", "8g", 0, 0.5, 0.0498]]}}, "notes_on_the_results": {"notes": ["The relaxed crystal is itself among the listed phases, one built by analogy with a form of La₂NiGa₁₀.", "No lower state came from starting with parallel or opposed spins."]}, "run_times": {"relaxation_and_ground_state": ["The learned potential PET-MAD, first guess at the structure, which DFT may not use (13 atoms): 8 s on 4 vCPUs (AMD EPYC).", "r²SCAN single point, 7 runs (13 atoms): from 8 s (128 k-points, light settings) to 26 s (400 k-points) on 4 vCPUs (AMD EPYC), summing to 1.9 min.", "r²SCAN single point, 4 runs (26 atoms, spin-polarised, light settings): from 17 s (64 k-points) to 24 s (100 k-points) on 16 vCPUs (AMD EPYC), summing to 79 s.", "r²SCAN relaxation (13 atoms, 144 k-points, 5 steps): 11 s on 16 vCPUs (AMD EPYC).", "r²SCAN single point with band energies (13 atoms, 243 k-points, bands at 127 k-points): 16 s on 16 vCPUs (AMD EPYC).", "Together these used 36 vCPU-minutes."]}}